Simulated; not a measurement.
{"material": "amorphous SiO₂/largely crystalline HfO₂ with an oxide layer of 75% Sr and 25% Nb", "family": "dipole layers between amorphous silica and largely crystalline hafnia", "design": {"dopant": "Nb", "codopant": "Sr", "share": 75}, "added_cations_1e14_per_cm2": {"Nb": 1.81, "Sr": 5.44}, "method": "Learned potentials made this structure. NEP89 quenched the two films, and PET-MAD relaxed them, and then, with every mass set to 25 u, melted the middle of the stack at 5000 K, held it at 3200 K for 4.5 ps, cooled it to 1400 K in 9 ps and then to 100 K, and relaxed it. r²SCAN at 500 eV (PAW, Γ point, dipole correction) then relaxed it for up to 12 steps, towards 0.12 eV/Å. Atoms tagged 0 stayed where the potentials put them, and those tagged 2 moved as one body. The undoped stacks' and crystalline oxides' values were calculated beforehand in the DFT code, with the same PAW files. A threshold shift is the vacuum step of a blank, which is the same stack with a layer of HfO₂, less this stack's.", "check_against_measurements": "This method missed its check: for six elements, differences between mean shifts were 0.32 V off, where 0.25 was allowed and predicting no change gives 0.44. That supports a large change's direction, and not its size. The other quantities are unchecked. No measured shift was compared for Nb. Measured with Sr alone, in other stacks: the most negative of five caps of unknown dose (Kirsch et al., Applied Physics Letters, 2008), whose shifts were 0.25 to 0.6 V in size (Sivasubramani et al., VLSI Symposium 2007).", "limits": "There is no silicon channel, gate metal or fixed charge, and the layer was put at the interface by hand. The potentials have no explicit long-range electrostatics. PET-MAD's energies favour large dipoles more than r²SCAN's do, so it probably exaggerates differences between layers. The slab's free faces can set its gap. The melt's height is fixed by an assumed volume for each oxide, which the added thickness mostly repeats.", "note": "This is one small glass. Its step scatters from glass to glass by 0.6 to 1.2 V, depending on the layer, so only the mean of many is a prediction. A state's shares are as the DFT code divides it among the atoms, and another division would give other shares.", "zero_of_the_shifts": "The blank only adds HfO₂ to HfO₂, which should shift nothing, yet its vacuum step lies 0.26 ± 0.05 V from that of the stack with no layer, for an unknown cause. So the zero of these shifts is unsure by about that much, and those from the blank were mostly more negative than the measured ones.", "threshold_shift_of_all_cells_V": {"mean": -0.974, "standard_error": 0.083, "cells": 128, "mean_from_the_stack_with_no_layer": -0.709}, "r2SCAN": {"vacuum_step_hafnia_less_silica_eV": -0.757, "slab_gap_eV": 3.313, "highest_filled_state_shares": {"O": 0.94, "Si": 0.0, "Hf": 0.04, "Sr": 0.02, "Nb": 0.0}, "lowest_empty_state_shares": {"O": 0.31, "Si": 0.02, "Hf": 0.02, "Sr": 0.01, "Nb": 0.64}, "threshold_shift_V": -0.743, "largest_force_left_eV_per_angstrom": 0.105, "dopants": {"Nb": {"effective_coordination_number": 4.11, "oxygen_bond_angstrom": 1.883, "share_of_its_oxygens_on_Si": 0.44, "share_of_its_oxygens_on_Hf": 0.33}, "Sr": {"effective_coordination_number": 5.45, "oxygen_bond_angstrom": 2.528, "share_of_its_oxygens_on_Si": 0.67, "share_of_its_oxygens_on_Hf": 0.37}}, "Si_O_Si_bridges": 40, "oxygens_on_one_Si": 16, "O_O_bonds": 0}, "structure_from_the_learned_potentials": {"cell_angstrom": [10.5, 10.5, 29.0], "elements": "O Si O O O O Si O O O Si O O O Si O O Si O Si O Si O O O Si O Si Si O Si Si O O O O Si O O O O O Si O O O O O Si Si Si Si O O O O O O O O Si O O Si Si Si O O Si O Si O O Hf O Hf Hf Hf Hf O Hf O Hf Hf O O Hf O Hf O Hf O Hf O O Hf O O O Hf O Hf O O O O O O O O O O Hf O O O O O O O O O O O Hf Hf Hf O Hf O O Hf O O O O Hf O Hf O Hf O O O Sr Sr O O Sr O Sr Sr Nb O Nb Sr O O O O O O O", "tags": "0101000010011010010001010111010000100011110111101101010110111110100100111122112212211212121122221111122122211221212221111222122111121211122221211111111111111111111", "positions_angstrom": [[2.121, 7.28, 5.124], [6.224, 8.62, 9.831], [10.264, 1.556, 7.859], [6.02, 0.822, 18.98], [2.691, 8.242, 7.614], [8.355, 8.876, 6.679], [4.831, 10.38, 6.008], [0.05, 10.174, 5.899], [5.824, 3.228, 15.19], [6.27, 8.581, 8.247], [0.687, 0.964, 6.636], [3.523, 0.316, 12.368], [1.224, 2.605, 9.914], [10.127, 7.461, 5.496], [1.175, 6.888, 11.363], [0.096, 8.623, 7.911], [5.405, 4.219, 6.274], [5.94, 5.54, 9.992], [1.073, 3.748, 7.464], [0.381, 2.865, 8.619], [3.674, 9.359, 5.43], [8.41, 3.4, 10.066], [3.021, 3.514, 5.601], [7.964, 0.914, 12.361], [0.8, 4.905, 5.14], [4.918, 6.705, 15.179], [8.968, 1.941, 14.485], [6.047, 2.52, 16.598], [0.868, 6.426, 5.708], [3.472, 3.814, 12.938], [1.425, 3.586, 5.889], [3.498, 0.993, 8.231], [4.831, 1.484, 5.534], [4.603, 10.494, 7.6], [7.388, 9.632, 10.449], [6.742, 6.724, 6.517], [9.913, 8.779, 6.449], [4.023, 2.496, 7.833], [3.421, 0.751, 9.814], [10.373, 5.921, 11.572], [7.793, 9.946, 14.526], [7.104, 4.402, 10.036], [6.857, 8.356, 6.761], [4.9, 5.169, 11.195], [2.533, 6.168, 11.901], [9.48, 3.73, 8.948], [6.492, 7.078, 10.356], [1.055, 6.288, 7.327], [3.783, 5.313, 12.458], [8.72, 0.487, 13.768], [1.317, 7.613, 8.217], [0.146, 8.74, 13.522], [0.813, 2.128, 5.486], [0.965, 8.274, 12.186], [2.126, 0.716, 7.378], [5.712, 1.079, 11.103], [10.056, 4.477, 13.774], [6.137, 9.443, 5.765], [7.894, 1.846, 9.945], [1.389, 7.257, 9.793], [4.331, 0.147, 11.042], [9.083, 3.566, 11.547], [4.709, 6.051, 13.628], [5.452, 5.758, 6.888], [7.286, 0.713, 10.917], [3.242, 7.932, 6.096], [4.287, 6.706, 6.281], [4.869, 9.149, 10.558], [4.372, 2.923, 6.29], [5.309, 5.519, 8.494], [9.321, 4.973, 12.398], [7.184, 9.221, 17.682], [4.667, 1.607, 16.776], [7.785, 5.284, 18.241], [2.537, 3.361, 21.854], [4.288, 4.776, 22.34], [4.286, 5.85, 18.472], [9.607, 3.081, 19.781], [4.287, 10.023, 22.354], [6.042, 5.888, 22.06], [5.917, 8.652, 19.291], [9.536, 3.358, 21.858], [0.787, 4.773, 22.34], [2.601, 8.463, 19.652], [9.714, 4.456, 18.323], [2.537, 0.636, 22.058], [9.607, 8.468, 19.762], [4.286, 8.649, 23.826], [0.772, 0.618, 18.67], [7.783, 3.4, 23.813], [4.0, 0.578, 18.468], [4.6, 5.644, 16.382], [9.538, 2.107, 23.442], [2.537, 8.61, 21.87], [4.284, 3.404, 23.811], [0.788, 10.021, 22.354], [2.34, 1.87, 18.135], [6.245, 6.617, 18.492], [0.811, 1.998, 20.155], [0.775, 5.795, 18.488], [1.102, 8.705, 14.859], [7.789, 4.773, 22.344], [0.787, 6.208, 23.871], [7.82, 9.523, 20.15], [4.288, 0.964, 23.871], [6.034, 3.363, 21.856], [6.035, 8.611, 21.871], [0.837, 4.545, 20.241], [7.7, 4.426, 20.077], [0.788, 0.963, 23.872], [0.79, 3.402, 23.811], [0.772, 9.789, 20.259], [2.538, 7.354, 23.45], [2.496, 4.604, 18.182], [7.793, 6.207, 23.874], [9.537, 0.63, 22.063], [6.04, 0.636, 22.06], [2.125, 5.856, 14.979], [8.293, 4.728, 16.257], [4.684, 9.225, 17.867], [0.864, 7.289, 19.818], [9.539, 5.886, 22.056], [9.536, 8.607, 21.869], [4.287, 6.209, 23.87], [6.064, 2.726, 19.875], [7.786, 10.021, 22.356], [6.038, 2.111, 23.441], [8.919, 6.901, 18.721], [2.508, 3.224, 19.73], [7.944, 1.89, 19.991], [9.758, 9.694, 18.158], [2.538, 2.112, 23.44], [4.136, 2.017, 19.973], [2.536, 5.888, 22.055], [2.625, 7.088, 17.88], [0.33, 6.787, 16.776], [7.972, 0.481, 18.362], [7.788, 0.962, 23.876], [9.539, 7.354, 23.45], [0.788, 8.649, 23.826], [6.039, 7.356, 23.451], [4.355, 4.521, 20.062], [7.783, 8.648, 23.827], [4.254, 7.304, 19.843], [8.728, 7.993, 16.194], [3.115, 3.66, 15.77], [7.834, 5.458, 12.695], [6.375, 7.387, 15.163], [6.255, 3.48, 12.939], [3.844, 7.943, 15.366], [1.871, 2.027, 11.985], [7.228, 7.706, 12.922], [9.513, 3.582, 15.356], [9.402, 7.795, 13.787], [1.991, 7.346, 15.891], [5.668, 9.8, 15.759], [4.173, 9.817, 20.234], [6.161, 3.597, 17.936], [0.611, 3.347, 16.046], [10.188, 10.339, 13.343], [2.274, 9.831, 18.175], [7.309, 1.516, 16.714], [9.668, 1.744, 18.148]]}, "structure_after_r2SCAN": {"cell_angstrom": [10.5, 10.5, 29.0], "elements": "O Si O O O O Si O O O Si O O O Si O O Si O Si O Si O O O Si O Si Si O Si Si O O O O Si O O O O O Si O O O O O Si Si Si Si O O O O O O O O Si O O Si Si Si O O Si O Si O O Hf O Hf Hf Hf Hf O Hf O Hf Hf O O Hf O Hf O Hf O Hf O O Hf O O O Hf O Hf O O O O O O O O O O Hf O O O O O O O O O O O Hf Hf Hf O Hf O O Hf O O O O Hf O Hf O Hf O O O Sr Sr O O Sr O Sr Sr Nb O Nb Sr O O O O O O O", "tags": "0101000010011010010001010111010000100011110111101101010110111110100100111122112212211212121122221111122122211221212221111222122111121211122221211111111111111111111", "positions_angstrom": [[2.121, 7.28, 5.124], [6.219, 8.6, 9.828], [10.264, 1.556, 7.859], [6.075, 0.642, 18.74], [2.691, 8.242, 7.614], [8.355, 8.876, 6.679], [4.831, 10.38, 6.008], [0.05, 10.174, 5.899], [5.869, 3.102, 14.996], [6.27, 8.581, 8.247], [0.687, 0.964, 6.636], [3.542, 0.266, 12.369], [1.214, 2.59, 9.911], [10.127, 7.461, 5.496], [1.245, 6.83, 11.319], [0.096, 8.623, 7.911], [5.405, 4.219, 6.274], [5.96, 5.51, 9.969], [1.073, 3.748, 7.464], [0.381, 2.865, 8.619], [3.674, 9.359, 5.43], [8.419, 3.377, 10.011], [3.021, 3.514, 5.601], [8.058, 0.916, 12.276], [0.8, 4.905, 5.14], [5.015, 6.595, 15.003], [9.134, 1.842, 14.417], [6.094, 2.361, 16.383], [0.868, 6.426, 5.708], [3.455, 3.705, 12.844], [1.425, 3.586, 5.889], [3.498, 0.993, 8.231], [4.831, 1.484, 5.534], [4.603, 10.494, 7.6], [7.401, 9.6, 10.431], [6.742, 6.724, 6.517], [9.913, 8.779, 6.449], [4.023, 2.496, 7.833], [3.435, 0.753, 9.816], [10.445, 5.864, 11.512], [7.901, 9.847, 14.352], [7.141, 4.401, 9.98], [6.857, 8.356, 6.761], [4.921, 5.044, 11.116], [2.598, 6.088, 11.798], [9.483, 3.732, 8.898], [6.48, 7.055, 10.345], [1.055, 6.288, 7.327], [3.802, 5.193, 12.37], [8.827, 0.43, 13.654], [1.317, 7.613, 8.217], [0.268, 8.704, 13.432], [0.813, 2.128, 5.486], [1.096, 8.233, 12.111], [2.126, 0.716, 7.378], [5.741, 1.039, 11.104], [10.106, 4.383, 13.692], [6.137, 9.443, 5.765], [7.879, 1.832, 9.879], [1.416, 7.233, 9.763], [4.345, 0.131, 11.038], [9.103, 3.525, 11.483], [4.788, 5.898, 13.493], [5.452, 5.758, 6.888], [7.312, 0.693, 10.874], [3.242, 7.932, 6.096], [4.287, 6.706, 6.281], [4.868, 9.136, 10.536], [4.372, 2.923, 6.29], [5.309, 5.519, 8.494], [9.386, 4.927, 12.332], [7.24, 9.062, 17.437], [4.722, 1.444, 16.542], [7.828, 5.131, 18.013], [2.592, 3.173, 21.598], [4.343, 4.587, 22.083], [4.356, 5.693, 18.271], [9.66, 2.904, 19.52], [4.342, 9.834, 22.097], [6.097, 5.699, 21.803], [5.976, 8.489, 19.058], [9.591, 3.17, 21.602], [0.842, 4.585, 22.083], [2.657, 8.296, 19.41], [9.768, 4.26, 18.028], [2.592, 0.447, 21.801], [9.676, 8.293, 19.52], [4.341, 8.461, 23.569], [0.825, 0.448, 18.407], [7.838, 3.212, 23.556], [4.049, 0.41, 18.223], [4.701, 5.53, 16.196], [9.593, 1.919, 23.185], [2.592, 8.421, 21.613], [4.339, 3.215, 23.554], [0.844, 9.833, 22.097], [2.391, 1.705, 17.888], [6.321, 6.472, 18.29], [0.858, 1.816, 19.895], [0.83, 5.616, 18.238], [1.219, 8.691, 14.763], [7.844, 4.585, 22.087], [0.842, 6.019, 23.614], [7.882, 9.338, 19.898], [4.343, 0.776, 23.614], [6.09, 3.175, 21.599], [6.09, 8.422, 21.614], [0.874, 4.362, 19.972], [7.778, 4.24, 19.832], [0.843, 0.775, 23.615], [0.845, 3.214, 23.554], [0.826, 9.615, 19.998], [2.593, 7.166, 23.193], [2.574, 4.454, 17.956], [7.848, 6.019, 23.617], [9.592, 0.442, 21.806], [6.095, 0.448, 21.803], [2.224, 5.79, 14.73], [8.321, 4.673, 16.028], [4.742, 9.052, 17.633], [0.925, 7.115, 19.56], [9.594, 5.697, 21.799], [9.591, 8.419, 21.612], [4.342, 6.02, 23.613], [6.121, 2.536, 19.641], [7.841, 9.833, 22.099], [6.093, 1.923, 23.184], [9.008, 6.715, 18.481], [2.564, 3.043, 19.477], [8.012, 1.702, 19.735], [9.814, 9.514, 17.91], [2.593, 1.924, 23.183], [4.189, 1.84, 19.725], [2.591, 5.699, 21.798], [2.704, 6.934, 17.66], [0.423, 6.613, 16.529], [8.027, 0.311, 18.111], [7.843, 0.774, 23.619], [9.594, 7.165, 23.193], [0.843, 8.46, 23.569], [6.094, 7.168, 23.194], [4.424, 4.336, 19.824], [7.838, 8.459, 23.57], [4.31, 7.136, 19.63], [8.806, 7.818, 16.025], [3.234, 3.549, 15.509], [7.913, 5.457, 12.6], [6.466, 7.284, 14.963], [6.356, 3.5, 12.807], [3.943, 7.83, 15.164], [1.827, 1.932, 11.996], [7.381, 7.717, 12.789], [9.634, 3.489, 15.295], [9.543, 7.728, 13.661], [2.092, 7.236, 15.706], [5.738, 9.677, 15.544], [4.218, 9.651, 19.98], [6.219, 3.426, 17.712], [0.784, 3.291, 15.868], [10.29, 10.289, 13.199], [2.324, 9.655, 17.919], [7.353, 1.357, 16.479], [9.727, 1.585, 17.861]]}, "run_times": ["melt and quench of 2 cells with the learned potential PET-MAD, 64 runs (163 atoms): 3,030 to 8,620 s each on 4 vCPUs (AMD EPYC, Intel Xeon).", "r²SCAN relaxation, 128 runs (163 atoms): 146 to 1,236 s each on 16 vCPUs (AMD EPYC, Intel Xeon).", "HSE06 single point, 4 runs (163 atoms): 432 to 804 s each on 16 vCPUs (AMD EPYC)."]}